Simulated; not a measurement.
{"formula": "Ba2PtInO6", "space_group": "Fm-3m", "property": "relaxed structure and formation energy", "method": {"name": "r²SCAN", "program": "our DFT code", "known_error": "On oxides and halides in our tests, it missed measured formation enthalpies by 0.07 eV per atom and volumes by 1% on average. Its competing phases and elements may have used any of our builds. Put on one zero, their energies agreed within 0.13 meV per atom in nine of ten, but about one magnetic run in fifty ended in another state."}, "notes": ["A learned potential took the relaxation's first steps, and DFT finished it. No distortion of lower symmetry was looked for, except any that an order of spins or orbitals brings, so the crystal may be unstable against one.", "The values with spin–orbit coupling rest on a further run, with no atom moved and the spins started along c. All the others leave it out. In our tests on six compounds, our DFT code and VASP differed by 0.01 eV per atom on average in the coupling's effect on the formation energy.", "The hull is built from a list of measured and predicted phases of these elements, in the same method. Most of those were relaxed by a learned potential and then loosely by DFT, which in a few left the potential's cell as it was.", "In our tests the cohesive energies of 22 transition metals missed by 0.4 eV per atom on average, and a compound carries its elements' errors in proportion.", "The states at the Fermi level are averaged over about 0.1 eV.", "The formation energy is relative to bcc Ba, fcc Pt, tetragonal In and O₂ molecules.", "Our list of phases has no other structure of this formula, so none was compared.", "Without a U, r²SCAN can turn an insulating oxide or halide with moments into a metal.", "The magnetic orders were compared without spin–orbit coupling, which is strong on Pt, and can change which is lowest.", "r²SCAN can give a metal moments that are too large, or that the real one lacks, and can choose the wrong order."], "caution": "Some of these results are doubtful; see the notes after them.", "values": {"formation_energy_eV_per_atom": -1.934, "energy_above_hull_meV_per_atom": 8, "cohesive_energy_eV_per_atom": 4.85, "band_gap_eV": 0.0, "states_at_fermi_level_per_eV_per_atom": 0.51, "unenhanced_sommerfeld_coefficient_mJ_per_K2_per_mol_of_atoms": 1.2, "density_g_per_cm3": 8.08, "volume_Å3_per_atom": 13.98, "magnetic_order": "ferromagnetic", "kind_of_order_is_decided_in_this_method": true, "net_moment_μB_per_formula_unit": 1.0, "formation_energy_with_spin_orbit_eV_per_atom": -1.956, "band_gap_with_spin_orbit_eV": 0.0, "states_at_fermi_level_with_spin_orbit_per_eV_per_atom": 0.55, "dimensions_of_bonding": 3, "is_polar": false, "nearest_neighbours_Å": {"Pt–O": 1.99, "In–O": 2.13, "Ba–O": 2.91}, "neighbours": {"Ba": "12 O at 2.91 Å [BaO₁₂ cuboctahedron]", "Pt": "6 O at 1.99 Å [PtO₆ octahedron]", "In": "6 O at 2.13 Å [InO₆ octahedron]", "O": "1 Pt at 1.99 Å, 1 In at 2.13 Å (Pt–O–In 180°) and 4 Ba at 2.91 Å"}, "shortest_distances_of_other_pairs_Å": {"Ba–Pt": 3.57, "Ba–In": 3.57}, "lowest_mixture_of_other_formulas": [{"formula": "BaPtO3", "space_group": "P6_3cm", "share_of_atoms": 0.5, "formation_energy_eV_per_atom": -1.738, "structure_is_by_analogy": true}, {"formula": "BaIn2O4", "space_group": "P2_1/m", "share_of_atoms": 0.35, "formation_energy_eV_per_atom": -2.17, "structure_is_from": "OQMD"}, {"formula": "BaO2", "space_group": "I4/mmm", "share_of_atoms": 0.15, "formation_energy_eV_per_atom": -2.087, "structure_is_from": "the Materials Project"}], "energy_above_that_mixture_meV_per_atom": 8}, "structure": {"cell": {"a": 8.239}, "sites": [["Ba", "8c", 0.25, 0.25, 0.25], ["Pt", "4a", 0, 0, 0], ["In", "4b", 0.5, 0.5, 0.5], ["O", "24e", 0.2414, 0, 0]], "relaxed_in": "r²SCAN", "before_relaxation": {"source": "a calculated one from the Alexandria database", "space_group": "Fm-3m", "cell": {"a": 8.349}, "sites": [["Ba", "8c", 0.25, 0.25, 0.25], ["Pt", "4a", 0, 0, 0], ["In", "4b", 0.5, 0.5, 0.5], ["O", "24e", 0.2418, 0, 0]]}}, "notes_on_the_results": {"notes": ["Through its 12 O, Ba shares faces with 6 Ba, 4 Pt and 4 In, and corners with 12 Ba. Through its 6 O, Pt shares faces with 8 Ba, and corners with 6 In. Through its 6 O, In shares faces with 8 Ba, and corners with 6 Pt.", "The Pt ions lie on a symmetry axis and, by a rough count from the net moment, may have their d level partly filled. Uniform strains that split it led to no clearly lower state, but no run started from a Jahn–Teller distortion that alternates from ion to ion. So r²SCAN could have missed a gap that needs such a distortion, or an order of the orbitals or charges.", "Spin–orbit coupling takes its largest spin moment from 0.32 to 0.12 μB."]}, "run_times": {"relaxation_and_ground_state": ["The learned potential PET-MAD, first guess at the structure, which DFT may not use (10 atoms): 10 s on 4 vCPUs (Intel Xeon).", "Our DFT code, r²SCAN single point, 14 runs: from 5 s (10 atoms, 5×5×5 k-mesh, light settings) to 21 s (10 atoms, 1,024 k-points, spin-polarised) on 4 vCPUs (AMD EPYC), summing to 2.7 min.", "Our DFT code, r²SCAN single point, 2 runs (40 atoms, spin-polarised): 13 s (64 k-points, light settings) and 55 s (256 k-points) on 16 vCPUs (AMD EPYC).", "Our DFT code, r²SCAN relaxation (10 atoms, 7×7×7 k-mesh, spin-polarised, 4 steps): 7 s on 16 vCPUs (AMD EPYC).", "Our DFT code, r²SCAN single point with band energies (10 atoms, 1,024 k-points, bands at 68 k-points, spin-polarised): 13 s on 16 vCPUs (AMD EPYC).", "Our DFT code, r²SCAN single point with band energies, 2 runs (10 atoms, 1,024 k-points, bands at 11 k-points, spin-polarised): 20 to 21 s each on 4 vCPUs (AMD EPYC).", "Our DFT code, r²SCAN single point with density of states (10 atoms, 5×5×5 k-mesh, 10×10×10 k-mesh for the density of states, spin-polarised): 16 s on 4 vCPUs (AMD EPYC).", "Our DFT code, r²SCAN+SOC single point with density of states (10 atoms, 5×5×5 k-mesh, 10×10×10 k-mesh for the density of states): 29 s on 16 vCPUs (AMD EPYC).", "Together these used 46 vCPU-minutes."]}}